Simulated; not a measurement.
{"formula": "CaFe2Si4O12", "space_group": "C2", "property": "refractive index and optical absorption", "method": {"name": "r²SCAN+U by independent particles, moved to HSE06's gap, without excitons, local fields, phonons or spin–orbit coupling", "program": "dft", "known_error": "We have no test on magnets, and in our tests on 54 other crystals with direct gaps over 1.2 eV, it missed the refractive index measured below the gap by 3% on average."}, "notes": ["In a magnet one shift for all transitions is crude, and those within an ion's own shell, which colour many such crystals, are missing.", "The onsets share the error of HSE06's gap. In our tests on 44 magnetic insulators of 3d metals, HSE06 missed the measured gap, mostly an edge of absorption, by 0.7 eV on average, and was usually too wide.", "The remaining notes are on the crystal's structure and ground state.", "In our tests on oxides, the gap in r²SCAN with a U missed measured ones by 0.5 eV on average, and was about as often too wide as too narrow.", "r²SCAN+U can choose the wrong magnetic order, or give one to a crystal that really has none."], "structure": {"cell": {"a": 9.658, "b": 8.837, "c": 5.289, "beta": 107.18}, "sites": [["Ca", "2a", 0, -0.001, 0], ["Fe", "2a", 0, 0.5827, 0], ["Fe", "2b", 0, 0.7873, 0.5], ["Si", "4c", 0.2086, 0.2862, 0.0128], ["Si", "4c", 0.2093, 0.1079, 0.5212], ["O", "4c", 0.1142, 0.7794, 0.8913], ["O", "4c", 0.1155, 0.6247, 0.3808], ["O", "4c", 0.1357, 0.9442, 0.4399], ["O", "4c", 0.1453, 0.1783, 0.7508], ["O", "4c", 0.149, 0.4541, 0.9584], ["O", "4c", 0.1499, 0.2014, 0.2384]], "relaxed_in": "r²SCAN+U (U = 2.5 eV on Fe)", "starting_structure": "a calculated one from the Materials Project"}, "values": {"refractive_index_at_long_wavelengths": 1.76, "electronic_permittivity": 3.1, "refractive_index_at_589_nm": 1.79, "refractive_index_at_589_nm_by_polarisation": {"at 3° from c": 1.77, "along b": 1.8, "nearly perpendicular to the bc plane": 1.82}, "birefringence_at_long_wavelengths": 0.038, "birefringence_at_589_nm": 0.045, "abbe_number": 31, "onset_of_direct_absorption_at_1_per_μm_eV": 4.18, "onset_above_band_gap_eV": 0.09, "onset_of_direct_absorption_at_10_per_μm_eV": 4.6, "direct_absorption_at_589_nm_per_μm": 0, "efficiency_of_an_ideal_solar_cell_0.5_μm_thick_by_direct_absorption_percent": 0.0}, "ground_state": {"method": "r²SCAN+U", "program": "dft", "energy_above_hull_meV_per_atom": 21, "magnetic_order": "antiferromagnetic"}, "notes_on_the_results": {"notes": ["Every transition is moved up by 1.11 eV, which makes the least direct gap 4.10 eV, as in HSE06. That is also its band gap, to within 0.02 eV.", "The transition across r²SCAN+U's least direct gap is forbidden or nearly so: its Kane energy 2|p|²/m is under 0.01 eV. No transition at that point up to 3.0 eV higher has a mean Kane energy of 1 eV.", "The polarisations' onsets lie close together: their spread, from where one reaches 1 per μm to where all do, is 0.05 eV.", "Up to 11 eV, the mean ε₂, smoothed by 0.1 eV, has peaks of 2.1 at 5.3 eV and 1.1 at 7.4 eV."]}, "run_times": {"this_property": ["HSE06 single point with band energies (38 atoms, 20 k-points, bands at 8 k-points, spin-polarised): 1.8 min on 16 vCPUs (AMD EPYC).", "r²SCAN+U single point with independent-particle optics (38 atoms, 90 k-points, 45-point k-mesh for the optics, 260 bands, k·p interpolation between the k-points, spin-polarised): 2.4 min on 16 vCPUs (AMD EPYC).", "r²SCAN+U single point with independent-particle optics (38 atoms, 90 k-points, 1 k-point for the optics, 86 empty bands, spin-polarised): 1.7 min on 16 vCPUs (AMD EPYC).", "Together these used 93 vCPU-minutes."]}}